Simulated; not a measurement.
{"formula": "V6RhGa", "space_group": "Pm-3", "property": "electron–phonon coupling and superconductivity", "method": {"name": "Harmonic phonons and their coupling to the electrons by linear response in r²SCAN, without spin–orbit coupling, and then the isotropic Eliashberg equations, with an assumed μ* of 0.13, the conventional value (arXiv:cond-mat/9604124), which we take at the phonons' root mean square energy", "program": "dft", "known_error": "In our tests on 39 superconductors it gave 0.3 to 5.5 times the measured transition temperature, and typically 1.3 times, on 20 its λ was typically 1.5 times the value inferred from experiment, and a few metals that hardly superconduct, or don't, got transitions of up to 12 K."}, "notes": ["The mesh of phonons stands for a supercell 14 Å wide. The electrons' smearing of 0.4 eV, with which the phonons were calculated, can hide a weak charge-density wave. For the sums over the Fermi surface, the phonons and their coupling were interpolated onto a much denser mesh.", "Spin fluctuations are left out, and if they are strong here they would lower the transition, or remove it.", "In our test, V and two compounds of Ni got three to five times their measured transitions, and other crystals that are rich in V, Cr or Ni may too.", "Our own script gets the gap at 0 K, which is Δ and not 2Δ, from the isotropic transition by Mitrović's fit, the coherence length from that gap, and the penetration depth from λ and the plasma energy, as means over directions for a crystal without defects."], "caution": "Some of these results are doubtful; see the notes after them.", "values": {"electron_phonon_coupling_lambda": 0.72, "lambda_by_the_element_that_moves": {"V": 0.55, "Rh": 0.08, "Ga": 0.08}, "three_lowest_branches_share_of_lambda_percent": 15, "most_strongly_coupled_share_of_the_zone_that_gives_half_of_lambda_percent": 42, "superconducting_temperature_K": 7.5, "superconducting_temperature_at_other_mu_star_K": {"0.10": 10, "0.16": 5.3}, "superconducting_temperature_anisotropic_K": 8.1, "superconducting_temperature_by_mcmillans_formula_K": 7.8, "superconducting_temperature_by_allen_and_dynes_formula_K": 8.1, "superconducting_gap_meV": 1.2, "gap_spread_percent": 48, "london_penetration_depth_nm": 90, "coherence_length_nm": 22, "sommerfeld_coefficient_with_phonon_enhancement_mJ_per_K2_per_mol_of_formula_units": 30, "states_of_both_spins_at_fermi_level_per_eV_per_atom": 0.93, "plasma_energy_eV": 2.9, "root_mean_square_fermi_speed_1e6_m_per_s": 0.21, "coupling_weighted_logarithmic_mean_phonon_energy_meV": 24, "coupling_weighted_root_mean_square_phonon_energy_meV": 26, "lambda_times_mean_square_phonon_energy_meV2": 470, "phonon_energy_below_which_half_of_lambda_lies_meV": 24, "highest_phonon_energy_meV": 39}, "structure": {"cell": {"a": 4.746}, "sites": [["V", "6f", 0.2474, 0, 0.5], ["Rh", "1a", 0, 0, 0], ["Ga", "1b", 0.5, 0.5, 0.5]], "relaxed_in": "r²SCAN", "starting_structure": "a calculated one, made by putting other elements into a structure from the Materials Project or the Crystallography Open Database and relaxing it with the learned potential PET-OMat"}, "ground_state": {"method": "r²SCAN", "program": "dft", "energy_above_hull_meV_per_atom": 15, "magnetic_order": "none"}, "notes_on_the_results": {"notes": ["The density of states is averaged over much less than 0.1 eV, and a mean over that range differs from it.", "The anisotropic transition temperature is from equations that let the gap vary over the Fermi surface, and follow the density of states away from the Fermi level. At a quarter of that temperature, the middle 90% of the states at the Fermi level have gaps of 0.99 to 1.57 meV, a spread of 48% of their mean.", "With an eighth of the points on the mesh for the Fermi surface, λ comes out 1% lower, and the transition 0.3 K lower. The density of states on the mesh for the Fermi surface is 8% below the converged one, so λ is probably about as much too low. The figure that is given for the states at the Fermi level is the converged one, and not the mesh's. There were 2 runs, in which the phonons' mesh, the k-points and the Fermi surface's mesh stood for supercells of the following widths. At 14, 28 and 85 Å, the Fermi surface wasn't well resolved, and λ was 0.71. The run at 14, 28 and 114 Å gave this result. The phonons' own mesh wasn't refined. The phonons were calculated directly at none of the wavevectors that would double the primitive cell, so an instability there could be missed."]}, "run_times": {"this_property": ["r²SCAN single point, 2 runs (8 atoms): 3 s (5×5×5 k-mesh) and 10 s (864 k-points) on 4 vCPUs (Intel Xeon).", "r²SCAN relaxation (8 atoms, 432 k-points, 3 steps): 16 s on 4 vCPUs (Intel Xeon Platinum 8259CL).", "r²SCAN DFPT electron–phonon coupling with its ground state, Boltzmann resistivity and Eliashberg equations, 2 runs (8 atoms, 6×6×6 k-mesh, 3×3×3 q-mesh): 4.6 min (18×18×18 fine k- and q-mesh) and 9.3 min (24×24×24 fine k- and q-mesh) on 60 vCPUs (Intel Xeon).", "Together these used 14 vCPU-hours."]}}